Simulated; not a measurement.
{"material": "amorphous SiO₂/largely crystalline HfO₂ with an oxide layer of 50% Li and 50% Lu", "family": "dipole layers between amorphous silica and largely crystalline hafnia", "design": {"dopant": "Li", "codopant": "Lu", "share": 50}, "added_cations_1e14_per_cm2": {"Li": 3.63, "Lu": 3.63}, "method": "Learned potentials made this structure. NEP89 quenched the two films, and PET-MAD relaxed them, and then, with every mass set to 25 u, melted the middle of the stack at 5000 K, held it at 3200 K for 4.5 ps, cooled it to 1400 K in 9 ps and then to 100 K, and relaxed it. r²SCAN at 500 eV (PAW, Γ point, dipole correction) then relaxed it for up to 12 steps, towards 0.12 eV/Å. Atoms tagged 0 stayed where the potentials put them, and those tagged 2 moved as one body. The undoped stacks' and crystalline oxides' values were calculated beforehand in the DFT code, with the same PAW files. A threshold shift is the vacuum step of a blank, which is the same stack with a layer of HfO₂, less this stack's.", "check_against_measurements": "This method missed its check: for six elements, differences between mean shifts were 0.32 V off, where 0.25 was allowed and predicting no change gives 0.44. That supports a large change's direction, and not its size. The other quantities are unchecked. No measured shift was compared for Li. No measured shift was compared for Lu.", "limits": "There is no silicon channel, gate metal or fixed charge, and the layer was put at the interface by hand. The potentials have no explicit long-range electrostatics. PET-MAD's energies favour large dipoles more than r²SCAN's do, so it probably exaggerates differences between layers. The slab's free faces can set its gap. The melt's height is fixed by an assumed volume for each oxide, which the added thickness mostly repeats.", "note": "This is one small glass. Its step scatters from glass to glass by 0.6 to 1.2 V, depending on the layer, so only the mean of many is a prediction. A state's shares are as the DFT code divides it among the atoms, and another division would give other shares.", "zero_of_the_shifts": "The blank only adds HfO₂ to HfO₂, which should shift nothing, yet its vacuum step lies 0.26 ± 0.05 V from that of the stack with no layer, for an unknown cause. So the zero of these shifts is unsure by about that much, and those from the blank were mostly more negative than the measured ones.", "threshold_shift_of_all_cells_V": {"mean": -0.632, "standard_error": 0.084, "cells": 128, "mean_from_the_stack_with_no_layer": -0.367}, "r2SCAN": {"vacuum_step_hafnia_less_silica_eV": -0.766, "slab_gap_eV": 4.149, "highest_filled_state_shares": {"O": 0.93, "Si": 0.03, "Hf": 0.01, "Lu": 0.02, "Li": 0.01}, "lowest_empty_state_shares": {"O": 0.39, "Si": 0.0, "Hf": 0.61, "Lu": 0.0, "Li": 0.0}, "threshold_shift_V": -0.529, "largest_force_left_eV_per_angstrom": 0.053, "dopants": {"Li": {"effective_coordination_number": 2.67, "oxygen_bond_angstrom": 1.925, "share_of_its_oxygens_on_Si": 0.45, "share_of_its_oxygens_on_Hf": 0.55}, "Lu": {"effective_coordination_number": 5.18, "oxygen_bond_angstrom": 2.211, "share_of_its_oxygens_on_Si": 0.65, "share_of_its_oxygens_on_Hf": 0.41}}, "Si_O_Si_bridges": 42, "oxygens_on_one_Si": 12, "O_O_bonds": 0}, "structure_from_the_learned_potentials": {"cell_angstrom": [10.5, 10.5, 28.0], "elements": "O O Si O O O O Si O O O Si O O O Si O Si Si O O O O O O O Si O Si Si O O O Si O O Si O Si O Si O O O O Si O O Si O Si O O O O Si O O Si O O Si Si O O Si Si O Si Si O O O O Hf O O O O O O O O O Hf Hf O Hf Hf O O Hf O Hf O O O Hf O Hf Hf O O O O O O Hf Hf O O O Hf Hf O O Hf O Hf O O Hf O O O Hf O O O O Hf Hf O Hf O O O Hf O O O O Hf Hf O Lu O O Li Lu O Lu Li O O O Lu O Li Li", "tags": "1000100110000110010010110010011010101111100110011111001110000100111100112212111222122212111221121121212122212211121212112222122111122211211121211111111111111111", "positions_angstrom": [[6.4, 9.068, 9.849], [10.329, 9.98, 5.404], [3.38, 1.358, 6.107], [6.757, 5.049, 8.3], [0.652, 9.514, 9.989], [6.169, 8.656, 5.603], [4.841, 9.188, 7.786], [3.632, 9.345, 11.539], [4.38, 5.487, 12.965], [3.032, 5.545, 5.178], [8.821, 7.913, 5.479], [7.364, 7.682, 6.147], [7.902, 3.769, 6.331], [8.28, 7.413, 10.311], [3.748, 1.823, 10.558], [0.332, 0.782, 6.222], [10.494, 8.426, 7.512], [4.4, 2.037, 9.059], [10.331, 9.633, 8.601], [9.469, 2.91, 8.328], [9.313, 3.906, 10.82], [4.723, 3.605, 8.928], [4.772, 5.846, 10.238], [5.597, 0.926, 9.073], [10.488, 4.592, 6.623], [1.016, 7.548, 5.213], [10.346, 3.389, 9.652], [3.54, 8.05, 5.841], [9.413, 3.357, 6.767], [4.781, 6.465, 11.768], [0.489, 5.35, 14.027], [0.295, 0.471, 7.825], [0.796, 2.312, 10.302], [10.304, 8.426, 5.882], [3.8, 7.804, 11.986], [1.853, 0.997, 5.786], [0.597, 9.363, 11.643], [6.221, 7.116, 11.948], [4.229, 1.502, 12.161], [6.008, 3.363, 15.143], [0.848, 3.898, 14.69], [9.912, 2.078, 5.9], [6.963, 6.157, 5.843], [6.739, 4.289, 10.784], [0.771, 4.655, 9.087], [3.625, 4.202, 5.944], [1.872, 6.428, 7.344], [2.158, 9.87, 11.954], [7.75, 8.458, 9.203], [3.793, 9.567, 9.954], [5.76, 4.718, 9.562], [0.431, 7.952, 12.322], [3.558, 1.579, 7.714], [3.666, 2.724, 5.255], [5.488, 2.378, 12.643], [5.189, 9.852, 9.171], [4.666, 10.384, 12.239], [4.324, 0.111, 5.64], [2.386, 6.914, 5.86], [5.187, 4.408, 6.312], [7.48, 7.823, 7.746], [7.815, 7.289, 11.89], [4.714, 9.126, 6.184], [2.556, 3.998, 7.168], [8.163, 8.511, 12.811], [8.07, 4.353, 11.724], [6.62, 2.554, 13.835], [2.935, 1.697, 13.031], [6.7, 4.818, 6.689], [1.29, 4.928, 7.58], [8.412, 5.831, 12.378], [8.774, 9.698, 9.015], [6.36, 5.809, 22.757], [1.11, 8.563, 20.997], [2.793, 3.587, 17.313], [1.102, 5.836, 20.805], [1.187, 7.354, 16.692], [8.181, 9.792, 17.058], [0.705, 2.538, 13.833], [4.614, 8.565, 20.985], [4.612, 0.59, 20.8], [6.36, 0.559, 22.753], [6.6, 6.094, 14.855], [2.858, 5.811, 22.751], [9.863, 9.683, 21.294], [8.108, 1.846, 22.39], [4.31, 2.217, 17.508], [8.109, 7.095, 22.387], [0.994, 0.584, 18.721], [8.103, 2.252, 17.161], [3.023, 4.632, 19.12], [4.61, 1.848, 22.384], [4.609, 3.314, 20.995], [4.732, 0.497, 18.639], [6.344, 7.082, 18.353], [9.86, 8.248, 22.822], [3.042, 7.242, 18.454], [8.096, 0.654, 18.598], [6.358, 8.25, 22.809], [4.662, 6.024, 18.702], [4.61, 7.1, 22.379], [10.328, 0.061, 12.437], [6.358, 3.0, 22.818], [8.023, 4.812, 17.083], [1.106, 3.311, 20.994], [9.857, 5.806, 22.757], [8.116, 8.56, 20.997], [9.908, 8.765, 16.918], [9.855, 4.43, 21.287], [9.856, 2.998, 22.815], [6.33, 4.574, 19.11], [9.656, 4.665, 19.201], [8.038, 6.019, 18.692], [2.856, 4.431, 21.287], [6.401, 9.878, 19.182], [2.863, 8.25, 22.808], [2.928, 8.563, 16.672], [9.863, 0.558, 22.766], [9.837, 3.368, 17.639], [2.866, 10.338, 19.213], [2.857, 2.999, 22.814], [2.863, 9.683, 21.283], [8.115, 0.584, 20.809], [4.611, 5.835, 20.802], [3.963, 7.107, 15.574], [1.108, 1.847, 22.386], [2.864, 0.559, 22.751], [9.355, 7.307, 15.498], [2.382, 3.967, 15.365], [6.364, 1.82, 18.814], [6.328, 3.263, 17.412], [6.36, 4.432, 21.289], [8.106, 3.307, 20.994], [1.107, 7.097, 22.386], [9.873, 9.82, 19.09], [1.23, 9.809, 17.209], [8.107, 5.834, 20.805], [1.109, 6.333, 18.54], [1.029, 4.742, 17.507], [9.696, 7.185, 18.382], [1.105, 0.588, 20.805], [4.56, 9.653, 17.151], [6.366, 9.683, 21.283], [4.868, 5.42, 14.958], [1.34, 2.205, 17.521], [8.68, 10.176, 13.837], [9.804, 1.817, 18.947], [10.32, 9.695, 15.038], [1.75, 0.923, 9.742], [0.738, 7.442, 14.392], [7.301, 1.168, 14.171], [1.436, 0.485, 14.027], [1.405, 2.625, 12.07], [4.678, 4.801, 17.017], [10.009, 3.768, 15.659], [7.772, 3.557, 13.123], [8.606, 5.425, 14.952], [2.479, 9.131, 14.749], [4.108, 8.348, 14.134], [6.397, 8.825, 17.552]]}, "structure_after_r2SCAN": {"cell_angstrom": [10.5, 10.5, 28.0], "elements": "O O Si O O O O Si O O O Si O O O Si O Si Si O O O O O O O Si O Si Si O O O Si O O Si O Si O Si O O O O Si O O Si O Si O O O O Si O O Si O O Si Si O O Si Si O Si Si O O O O Hf O O O O O O O O O Hf Hf O Hf Hf O O Hf O Hf O O O Hf O Hf Hf O O O O O O Hf Hf O O O Hf Hf O O Hf O Hf O O Hf O O O Hf O O O O Hf Hf O Hf O O O Hf O O O O Hf Hf O Lu O O Li Lu O Lu Li O O O Lu O Li Li", "tags": "1000100110000110010010110010011010101111100110011111001110000100111100112212111222122212111221121121212122212211121212112222122111122211211121211111111111111111", "positions_angstrom": [[6.387, 9.082, 9.839], [10.329, 9.98, 5.404], [3.38, 1.358, 6.107], [6.757, 5.049, 8.3], [0.679, 9.533, 9.95], [6.169, 8.656, 5.603], [4.841, 9.188, 7.786], [3.592, 9.335, 11.462], [4.351, 5.411, 12.751], [3.032, 5.545, 5.178], [8.821, 7.913, 5.479], [7.364, 7.682, 6.147], [7.902, 3.769, 6.331], [8.265, 7.397, 10.261], [3.757, 1.815, 10.566], [0.332, 0.782, 6.222], [10.494, 8.426, 7.512], [4.398, 2.039, 9.06], [10.331, 9.633, 8.601], [9.469, 2.91, 8.328], [9.347, 3.863, 10.76], [4.723, 3.605, 8.928], [4.776, 5.896, 10.091], [5.603, 0.939, 9.059], [10.488, 4.592, 6.623], [1.016, 7.548, 5.213], [10.395, 3.362, 9.621], [3.54, 8.05, 5.841], [9.413, 3.357, 6.767], [4.756, 6.464, 11.627], [0.595, 5.349, 13.75], [0.295, 0.471, 7.825], [0.884, 2.28, 10.198], [10.304, 8.426, 5.882], [3.76, 7.78, 11.851], [1.853, 0.997, 5.786], [0.564, 9.358, 11.596], [6.193, 7.102, 11.877], [4.364, 1.42, 12.117], [6.062, 3.274, 14.928], [0.986, 3.889, 14.356], [9.912, 2.078, 5.9], [6.963, 6.157, 5.843], [6.734, 4.298, 10.754], [0.789, 4.657, 9.083], [3.625, 4.202, 5.944], [1.872, 6.428, 7.344], [2.139, 9.912, 11.888], [7.738, 8.475, 9.193], [3.741, 9.612, 9.882], [5.76, 4.719, 9.534], [0.484, 7.886, 12.133], [3.558, 1.579, 7.714], [3.666, 2.724, 5.255], [5.684, 2.266, 12.435], [5.18, 9.871, 9.162], [4.722, 10.289, 12.128], [4.324, 0.111, 5.64], [2.386, 6.914, 5.86], [5.187, 4.408, 6.312], [7.48, 7.823, 7.746], [7.792, 7.256, 11.831], [4.714, 9.126, 6.184], [2.556, 3.998, 7.168], [8.157, 8.452, 12.764], [8.104, 4.319, 11.63], [6.751, 2.463, 13.672], [3.175, 1.632, 13.108], [6.7, 4.818, 6.689], [1.29, 4.928, 7.58], [8.428, 5.801, 12.274], [8.773, 9.706, 9.01], [6.512, 5.766, 22.402], [1.262, 8.52, 20.641], [2.928, 3.545, 16.972], [1.254, 5.793, 20.45], [1.345, 7.312, 16.434], [8.362, 9.766, 16.579], [0.879, 2.563, 13.46], [4.766, 8.522, 20.63], [4.765, 0.547, 20.445], [6.512, 0.516, 22.397], [6.707, 5.989, 14.583], [3.01, 5.768, 22.396], [10.015, 9.64, 20.939], [8.26, 1.803, 22.034], [4.433, 2.167, 17.218], [8.261, 7.052, 22.032], [1.158, 0.563, 18.381], [8.234, 2.188, 16.815], [3.12, 4.616, 18.777], [4.762, 1.805, 22.028], [4.761, 3.271, 20.639], [4.886, 0.449, 18.29], [6.513, 7.028, 18.002], [10.012, 8.205, 22.466], [3.214, 7.2, 18.164], [8.238, 0.604, 18.216], [6.51, 8.208, 22.454], [4.828, 5.994, 18.366], [4.762, 7.057, 22.023], [10.268, -0.022, 12.43], [6.51, 2.957, 22.463], [8.186, 4.734, 16.771], [1.258, 3.268, 20.639], [10.009, 5.763, 22.402], [8.268, 8.517, 20.641], [10.118, 8.689, 16.729], [10.007, 4.387, 20.932], [10.009, 2.955, 22.459], [6.483, 4.536, 18.778], [9.806, 4.593, 18.863], [8.202, 5.963, 18.36], [3.008, 4.388, 20.932], [6.582, 9.826, 18.807], [3.015, 8.207, 22.453], [3.099, 8.532, 16.404], [10.015, 0.515, 22.411], [9.969, 3.312, 17.296], [3.029, 10.282, 18.864], [3.009, 2.956, 22.459], [3.015, 9.64, 20.928], [8.268, 0.541, 20.454], [4.763, 5.792, 20.446], [4.119, 7.043, 15.339], [1.26, 1.804, 22.031], [3.016, 0.516, 22.396], [9.466, 7.272, 15.276], [2.521, 3.972, 15.044], [6.52, 1.768, 18.486], [6.46, 3.212, 17.103], [6.512, 4.389, 20.933], [8.258, 3.264, 20.639], [1.259, 7.054, 22.03], [10.011, 9.77, 18.705], [1.426, 9.766, 16.926], [8.259, 5.792, 20.45], [1.304, 6.231, 18.248], [1.158, 4.682, 17.161], [9.878, 7.108, 18.142], [1.257, 0.545, 20.45], [4.754, 9.616, 16.799], [6.518, 9.64, 20.928], [4.967, 5.344, 14.702], [1.49, 2.143, 17.151], [8.656, 9.944, 14.053], [9.945, 1.757, 18.591], [10.558, 9.57, 14.862], [1.762, 0.823, 9.68], [0.894, 7.428, 14.176], [7.406, 1.09, 14.069], [1.491, 0.481, 13.875], [1.777, 2.632, 11.829], [4.797, 4.735, 16.729], [10.155, 3.683, 15.322], [7.883, 3.499, 13.019], [8.748, 5.393, 14.676], [2.651, 9.069, 14.495], [4.264, 8.293, 13.909], [6.531, 8.766, 17.198]]}, "run_times": ["melt and quench of 2 cells with the learned potential PET-MAD, 64 runs (160 atoms): 1,886 to 5,383 s each on 4 vCPUs (AMD EPYC, Intel Xeon).", "r²SCAN relaxation, 128 runs (160 atoms): 102 to 1,441 s each on 16 vCPUs (AMD EPYC, Intel Xeon).", "HSE06 single point, 4 runs (160 atoms): 375 to 519 s each on 16 vCPUs (AMD EPYC)."]}